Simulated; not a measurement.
{"material": "ScIr on Ge(110)", "family": "metallic compounds on silicon and germanium", "design": {"semiconductor": "Ge", "face": "(110)", "contact": "ScIr"}, "name": "ScIr on Ge(110)", "semiconductor": "Ge", "semiconductor_face": "(110)", "contact": "ScIr", "contact_structure": "relaxed from COD 1537629", "contact_space_group": "Pm-3m", "spin": "none, so any magnetic order is left out", "terminating_element": null, "segregated_element": null, "method": "Periodic cells of alternating semiconductor and contact, each with two interfaces and its own orientation of the contact, which takes the strain. The learned potential PET-MAD chose each cell's endings and arrangement. Our DFT code then relaxed all but the semiconductor's middle in r²SCAN (PAW, 480 eV). A barrier joins r²SCAN's Fermi level to the bulk's HSE06 band edges through the electrostatic potential in that middle, with spin–orbit coupling in the valence edge. It and the interface energy are means of the cell's two interfaces. The interface energy is against the bulk semiconductor and the strained contact, whose strain energy is the learned potential's, at the chemical potentials given, which are in the middle of any range that is left free, and against the pure element for any added atoms. That with no reservoir has each cell at the potentials that favour it least, of those that the two crystals allow. A relaxation has settled once its forces are under 0.12 eV/Å and the next step promises under 0.03 eV, or once they are under 0.35 eV/Å and two steps have gained under 0.03 eV.", "check_against_measurements": {"summary": "This method failed its comparison with measurements on such contacts. Against published barriers of 12 compound contacts on Si and Ge, half of them sputtered nitrides and most with one reading, it was 0.30 eV off (root mean square). The difference between two contacts was 0.36 eV off, which is worse than the 0.26 eV of predicting none, and had the right sign in only 7 of 18 pairs that differ by 0.2 eV or more. Three of the nitrides, including the worst miss, had an amorphous layer at the interface, which the calculation lacks, but it fails without them too. SiGe and interface energies are unchecked. So these values are this method's, and aren't known to be a real contact's.", "properties": {}}, "known_limit": "In the comparison with measurements, six of the seven contacts on Ge whose electron barriers were calculated under 0.35 eV measure 0.49 to 0.60 eV. So a low calculated electron barrier on Ge, or a high one for holes, is probably not a real contact's.", "notes": ["every interface is clean and at 0 K; the search lets the outer 3 to 4 Å of each crystal mix, which for a reactive metal can take up most or all of the contact, as that may be only 11 Å thick", "the search is short and can miss the lowest arrangement, and the barriers have no image lowering or band bending", "the k-mesh is shifted to leave out the zone's centre, so states at a band's very edge aren't sampled; a negative barrier means that the Fermi level lies in the band, and its size is rough", "VASP supplied the band edges' small steps from the k-mesh to the true extrema, and the spin–orbit shift"], "caution": "Some of these results are doubtful; see the notes after them.", "electron_barrier_eV": 0.44, "hole_barrier_eV": 0.22, "hse06_band_gap_eV": 0.65, "interface_energy_J_per_m2": 0.66, "interface_energy_with_no_reservoir_J_per_m2": 1.46, "values_are": "means over the cells", "cells_without_a_result": 0, "barrier_standard_error_eV": 0.07, "barrier_standard_error_is": "from the difference between a cell's two interfaces", "chemical_potentials_against_the_elements_eV": {"Ge": 0.0, "Sc": -1.14, "Ir": -1.14}, "cells": [{"contact_face": "(110)", "contact_strains_percent": [2.0, 2.0], "area_angstrom2": 45.6, "formula": "Ge51Ir15Sc19", "electron_barrier_eV": 0.38, "hole_barrier_eV": 0.27, "interface_energy_J_per_m2": 0.54, "rough_electron_barriers_at_the_semiconductors_upper_and_lower_faces_from_the_field_in_its_middle_eV": [0.59, 0.17], "depth_of_the_deepest_atom_whose_bonding_differs_from_the_bulks_angstrom": 4.0, "k_mesh": [6, 4, 1], "largest_force_eV_per_angstrom": 0.076, "relaxation_settled": true, "thickest_mixed_layer_angstrom": 2.4, "contact_atoms": 34, "contact_atoms_over_3.6_angstrom_from_the_semiconductors": 14, "structure_from_the_learned_potential": {"lattice_angstrom": [[0.0, 5.676, 0.0], [-8.027, 0.0, 0.0], [1.015, -1.27, 38.274]], "species": ["Sc", "Sc", "Sc", "Ir", "Ir", "Ir", "Ge", "Ge", "Sc", "Ir", "Sc", "Sc", "Sc", "Ge", "Ge", "Ge", "Ge", "Ge", "Ge", "Ge", "Ge", "Ge", "Ge", "Ge", "Ge", "Ge", "Ge", "Ge", "Ge", "Ge", "Ge", "Ge", "Ge", "Ge", "Ge", "Ge", "Ge", "Ge", "Ge", "Ge", "Ge", "Ge", "Ge", "Ge", "Ge", "Ge", "Ge", "Ge", "Ge", "Ge", "Ge", "Ge", "Ge", "Ge", "Ge", "Ge", "Ge", "Ge", "Ge", "Ge", "Ge", "Sc", "Sc", "Sc", "Ir", "Ir", "Ge", "Ir", "Ir", "Ir", "Sc", "Sc", "Sc", "Ir", "Ir", "Ir", "Sc", "Sc", "Sc", "Ir", "Ir", "Ir", "Sc", "Sc", "Sc"], "cartesian_positions_angstrom": [[-4.044, 2.108, -15.078], [-1.334, 3.942, -15.072], [-6.833, 0.042, -14.959], [-1.391, 1.096, -14.879], [-4.1, 4.938, -14.826], [-6.723, 2.91, -14.768], [-5.477, 1.223, -12.934], [-2.813, 3.365, -12.909], [-2.834, 0.459, -12.708], [-0.284, 4.768, -12.633], [-0.116, 2.011, -12.492], [-5.556, 4.032, -12.395], [-2.031, 4.095, -10.442], [-7.726, 5.577, -10.337], [-4.286, 0.045, -10.198], [-6.034, 1.809, -10.21], [-1.898, 1.321, -10.106], [-4.052, 4.314, -8.083], [-7.989, 4.309, -8.1], [-2.009, 2.793, -8.02], [-6.033, 2.858, -7.998], [-6.02, 1.419, -6.02], [-2.007, 1.419, -6.02], [-4.013, 0.0, -6.02], [0.0, 0.0, -6.02], [-4.013, 4.257, -4.013], [0.0, 4.257, -4.013], [-2.007, 2.838, -4.013], [-6.02, 2.838, -4.013], [-2.007, 1.419, -2.007], [-6.02, 1.419, -2.007], [0.0, 0.0, -2.007], [-4.013, 0.0, -2.007], [0.0, 4.257, 0.0], [-4.013, 4.257, 0.0], [-6.02, 2.838, 0.0], [-2.007, 2.838, 0.0], [-6.02, 1.419, 2.007], [-2.007, 1.419, 2.007], [-4.013, 0.0, 2.007], [0.0, 0.0, 2.007], [-4.013, 4.257, 4.013], [0.0, 4.257, 4.013], [-2.007, 2.838, 4.013], [-6.02, 2.838, 4.013], [-2.007, 1.419, 6.02], [-6.02, 1.419, 6.02], [0.0, 0.0, 6.02], [-4.013, 0.0, 6.02], [-4.02, 4.255, 8.024], [-2.003, 2.841, 8.022], [0.004, 4.262, 8.048], [-6.027, 2.833, 8.048], [-2.001, 1.397, 10.005], [-4.024, 0.018, 10.01], [-8.019, 5.66, 10.079], [-6.031, 1.432, 10.079], [-3.999, 4.309, 12.023], [-2.021, 2.776, 12.021], [-0.057, 4.416, 12.213], [-5.973, 2.677, 12.212], [-3.017, 0.716, 14.14], [-5.776, 4.6, 14.267], [-0.25, 2.487, 14.264], [-0.437, 5.431, 14.467], [-5.598, 1.654, 14.462], [-3.004, 3.554, 14.481], [-4.331, 5.417, 16.519], [-1.706, 1.68, 16.519], [-7.028, 3.548, 16.578], [-7.031, 0.709, 16.606], [-4.397, 2.579, 16.647], [-1.642, 4.524, 16.658], [-5.702, 1.658, 18.89], [-3.03, 3.556, 18.864], [-0.338, 5.456, 18.884], [-5.69, 4.514, 18.808], [-3.035, 0.717, 18.814], [-0.351, 2.602, 18.801], [-4.389, 5.446, 21.088], [-1.685, 1.689, 21.02], [-7.037, 3.571, 21.016], [-4.386, 2.636, 21.106], [-1.712, 4.521, 21.089], [-7.032, 0.723, 21.113]]}, "structure_relaxed_in_r2scan": {"lattice_angstrom": [[0.0, 5.676, 0.0], [-8.027, 0.0, 0.0], [1.048, -1.255, 38.313]], "species": ["Sc", "Sc", "Sc", "Ir", "Ir", "Ir", "Ge", "Ge", "Sc", "Ir", "Sc", "Sc", "Sc", "Ge", "Ge", "Ge", "Ge", "Ge", "Ge", "Ge", "Ge", "Ge", "Ge", "Ge", "Ge", "Ge", "Ge", "Ge", "Ge", "Ge", "Ge", "Ge", "Ge", "Ge", "Ge", "Ge", "Ge", "Ge", "Ge", "Ge", "Ge", "Ge", "Ge", "Ge", "Ge", "Ge", "Ge", "Ge", "Ge", "Ge", "Ge", "Ge", "Ge", "Ge", "Ge", "Ge", "Ge", "Ge", "Ge", "Ge", "Ge", "Sc", "Sc", "Sc", "Ir", "Ir", "Ge", "Ir", "Ir", "Ir", "Sc", "Sc", "Sc", "Ir", "Ir", "Ir", "Sc", "Sc", "Sc", "Ir", "Ir", "Ir", "Sc", "Sc", "Sc"], "cartesian_positions_angstrom": [[-4.072, 2.066, -15.132], [-1.37, 3.909, -15.082], [-6.845, 0.024, -14.982], [-1.415, 1.077, -14.893], [-4.103, 4.884, -14.876], [-6.764, 2.872, -14.812], [-5.466, 1.228, -12.975], [-2.903, 3.324, -12.928], [-2.864, 0.427, -12.734], [-0.308, 4.734, -12.635], [-0.14, 1.973, -12.526], [-5.601, 4.085, -12.369], [-2.037, 4.002, -10.529], [-7.754, 5.584, -10.313], [-4.18, 0.066, -10.151], [-5.988, 1.8, -10.237], [-1.851, 1.301, -10.058], [-4.041, 4.309, -8.058], [-7.967, 4.319, -8.095], [-1.995, 2.818, -8.016], [-6.03, 2.838, -8.006], [-6.02, 1.419, -6.02], [-2.007, 1.419, -6.02], [-4.013, 0.0, -6.02], [0.0, 0.0, -6.02], [-4.013, 4.257, -4.013], [0.0, 4.257, -4.013], [-2.007, 2.838, -4.013], [-6.02, 2.838, -4.013], [-2.007, 1.419, -2.007], [-6.02, 1.419, -2.007], [0.0, 0.0, -2.007], [-4.013, 0.0, -2.007], [0.0, 4.257, 0.0], [-4.013, 4.257, 0.0], [-6.02, 2.838, 0.0], [-2.007, 2.838, 0.0], [-6.02, 1.419, 2.007], [-2.007, 1.419, 2.007], [-4.013, 0.0, 2.007], [0.0, 0.0, 2.007], [-4.013, 4.257, 4.013], [0.0, 4.257, 4.013], [-2.007, 2.838, 4.013], [-6.02, 2.838, 4.013], [-2.007, 1.419, 6.02], [-6.02, 1.419, 6.02], [0.0, 0.0, 6.02], [-4.013, 0.0, 6.02], [-4.023, 4.252, 8.021], [-2.005, 2.838, 8.03], [0.0, 4.259, 8.039], [-6.032, 2.838, 8.039], [-2.003, 1.388, 10.015], [-4.04, 0.025, 10.001], [-8.018, 5.655, 10.068], [-6.041, 1.444, 10.068], [-4.012, 4.317, 12.008], [-2.03, 2.821, 12.003], [-0.043, 4.414, 12.2], [-5.979, 2.691, 12.197], [-3.008, 0.68, 14.117], [-5.771, 4.607, 14.252], [-0.243, 2.475, 14.245], [-0.424, 5.462, 14.441], [-5.58, 1.616, 14.433], [-3.001, 3.508, 14.468], [-4.342, 5.416, 16.524], [-1.691, 1.676, 16.515], [-7.03, 3.548, 16.556], [-7.028, 0.712, 16.59], [-4.409, 2.572, 16.637], [-1.635, 4.522, 16.637], [-5.703, 1.655, 18.872], [-3.028, 3.553, 18.849], [-0.345, 5.454, 18.859], [-5.696, 4.508, 18.816], [-3.034, 0.716, 18.821], [-0.346, 2.608, 18.81], [-4.391, 5.441, 21.113], [-1.683, 1.689, 21.047], [-7.033, 3.571, 21.068], [-4.382, 2.63, 21.094], [-1.709, 4.52, 21.076], [-7.033, 0.719, 21.104]]}}, {"contact_face": "(210)", "contact_strains_percent": [2.0, -3.2], "area_angstrom2": 68.3, "formula": "Ge77Ir23Sc29", "electron_barrier_eV": 0.44, "hole_barrier_eV": 0.21, "interface_energy_J_per_m2": 0.7, "rough_electron_barriers_at_the_semiconductors_upper_and_lower_faces_from_the_field_in_its_middle_eV": [0.32, 0.56], "k_mesh": [4, 4, 1], "largest_force_eV_per_angstrom": 0.098, "relaxation_settled": true, "thickest_mixed_layer_angstrom": 2.6, "contact_atoms": 52, "contact_atoms_over_3.6_angstrom_from_the_semiconductors": 23, "structure_from_the_learned_potential": {"lattice_angstrom": [[4.013, 5.676, 0.0], [-8.027, 5.676, 0.0], [-2.01, -2.71, 38.251]], "species": ["Sc", "Sc", "Sc", "Ir", "Ir", "Ir", "Sc", "Sc", "Sc", "Ir", "Ir", "Ge", "Sc", "Sc", "Sc", "Ge", "Ge", "Ge", "Sc", "Ge", "Ge", "Ge", "Ge", "Ge", "Ge", "Ge", "Ge", "Ge", "Ge", "Ge", "Ge", "Ge", "Ge", "Ge", "Ge", "Ge", "Ge", "Ge", "Ge", "Ge", "Ge", "Ge", "Ge", "Ge", "Ge", "Ge", "Ge", "Ge", "Ge", "Ge", "Ge", "Ge", "Ge", "Ge", "Ge", "Ge", "Ge", "Ge", "Ge", "Ge", "Ge", "Ge", "Ge", "Ge", "Ge", "Ge", "Ge", "Ge", "Ge", "Ge", "Ge", "Ge", "Ge", "Ge", "Ge", "Ge", "Ge", "Ge", "Ge", "Ge", "Ge", "Ge", "Ge", "Ge", "Ge", "Ge", "Sc", "Ge", "Ge", "Sc", "Ge", "Ge", "Ge", "Sc", "Sc", "Ge", "Ir", "Ir", "Ir", "Sc", "Sc", "Sc", "Ir", "Ir", "Ir", "Sc", "Sc", "Sc", "Ir", "Ir", "Ir", "Sc", "Sc", "Sc", "Ir", "Ir", "Ir", "Sc", "Sc", "Sc", "Ir", "Ir", "Ir", "Sc", "Sc", "Sc", "Ir", "Ir", "Ir"], "cartesian_positions_angstrom": [[-2.313, 9.853, -15.996], [2.919, 6.095, -15.969], [0.308, 7.976, -15.938], [-1.176, 3.008, -15.196], [-3.847, 4.96, -15.107], [-6.567, 6.795, -15.071], [-1.24, 5.673, -14.629], [1.324, 3.834, -14.509], [-4.022, 7.651, -14.558], [1.233, 6.506, -13.824], [-1.447, 8.385, -13.807], [-3.962, 10.405, -13.844], [-2.756, 3.438, -12.915], [-5.448, 5.393, -12.835], [-0.469, 1.469, -12.73], [-2.713, 6.37, -12.538], [-6.037, 8.166, -12.306], [-0.062, 4.742, -12.239], [-3.621, 8.876, -11.512], [-0.899, 8.791, -11.341], [-2.088, 1.686, -10.342], [3.942, 5.636, -10.205], [-4.054, 5.44, -10.175], [-6.042, 7.036, -10.066], [0.124, 5.709, -9.978], [-1.969, 7.014, -9.894], [-4.036, 10.005, -8.084], [-1.984, 2.801, -8.098], [-5.996, 8.514, -8.047], [0.018, 4.24, -8.029], [-4.0, 4.223, -8.005], [-2.039, 8.543, -7.968], [-2.007, 7.095, -6.02], [-6.02, 7.095, -6.02], [2.007, 7.095, -6.02], [-4.013, 5.676, -6.02], [-8.027, 5.676, -6.02], [0.0, 5.676, -6.02], [-4.013, 4.257, -4.013], [-4.013, 9.932, -4.013], [0.0, 4.257, -4.013], [-2.007, 8.514, -4.013], [-6.02, 8.514, -4.013], [-2.007, 2.838, -4.013], [-2.007, 7.095, -2.007], [-6.02, 7.095, -2.007], [2.007, 7.095, -2.007], [-4.013, 5.676, -2.007], [-8.027, 5.676, -2.007], [0.0, 5.676, -2.007], [-4.013, 4.257, 0.0], [-4.013, 9.932, 0.0], [0.0, 4.257, 0.0], [-2.007, 8.514, 0.0], [-6.02, 8.514, 0.0], [-2.007, 2.838, 0.0], [-2.007, 7.095, 2.007], [-6.02, 7.095, 2.007], [2.007, 7.095, 2.007], [-4.013, 5.676, 2.007], [-8.027, 5.676, 2.007], [0.0, 5.676, 2.007], [-4.013, 4.257, 4.013], [-4.013, 9.932, 4.013], [0.0, 4.257, 4.013], [-2.007, 8.514, 4.013], [-6.02, 8.514, 4.013], [-2.007, 2.838, 4.013], [-2.007, 7.095, 6.02], [-6.02, 7.095, 6.02], [2.007, 7.095, 6.02], [-4.013, 5.676, 6.02], [-8.027, 5.676, 6.02], [0.0, 5.676, 6.02], [-3.979, 9.874, 7.979], [-2.019, 2.843, 7.997], [-4.02, 4.288, 8.068], [-0.041, 4.292, 8.066], [1.973, 2.848, 8.047], [-1.972, 8.458, 8.091], [2.014, 6.991, 9.927], [-3.926, 11.065, 10.106], [-4.036, 5.744, 10.131], [-6.074, 7.137, 10.124], [-0.12, 5.691, 10.126], [-1.997, 7.332, 10.361], [1.876, 4.225, 11.344], [-4.719, 3.95, 11.809], [-2.455, 2.932, 11.827], [-0.114, 1.508, 12.142], [-0.596, 4.345, 12.56], [-5.478, 7.683, 12.778], [-3.232, 6.211, 12.868], [-3.091, 9.364, 13.43], [-0.271, 7.232, 13.482], [2.505, 5.524, 13.873], [-1.729, 2.424, 14.294], [-4.441, 4.36, 14.326], [-7.012, 6.222, 14.364], [0.925, 3.321, 14.867], [-1.817, 5.108, 15.032], [-4.459, 7.031, 15.209], [-1.93, 7.794, 15.675], [0.762, 5.924, 15.74], [-4.576, 9.716, 15.784], [-3.422, 2.873, 16.459], [-6.068, 4.746, 16.504], [-0.689, 1.029, 16.491], [-3.507, 5.528, 17.239], [-6.194, 7.474, 17.225], [-0.828, 3.662, 17.143], [-3.627, 8.211, 17.985], [1.706, 4.432, 17.931], [-0.97, 6.323, 17.926], [-1.092, 8.977, 18.7], [-3.773, 10.866, 18.685], [1.578, 7.083, 18.656], [-5.244, 5.954, 19.395], [0.111, 2.17, 19.37], [-2.553, 4.052, 19.377], [-2.678, 6.713, 20.103], [-5.375, 8.612, 20.114], [-0.018, 4.824, 20.073], [-2.824, 9.389, 20.879], [2.536, 5.577, 20.852], [-0.146, 7.474, 20.838], [-4.276, 4.483, 21.573], [-6.969, 6.382, 21.588], [-1.597, 2.553, 21.516]]}, "structure_relaxed_in_r2scan": {"lattice_angstrom": [[4.013, 5.676, 0.0], [-8.027, 5.676, 0.0], [-2.076, -2.771, 38.155]], "species": ["Sc", "Sc", "Sc", "Ir", "Ir", "Ir", "Sc", "Sc", "Sc", "Ir", "Ir", "Ge", "Sc", "Sc", "Sc", "Ge", "Ge", "Ge", "Sc", "Ge", "Ge", "Ge", "Ge", "Ge", "Ge", "Ge", "Ge", "Ge", "Ge", "Ge", "Ge", "Ge", "Ge", "Ge", "Ge", "Ge", "Ge", "Ge", "Ge", "Ge", "Ge", "Ge", "Ge", "Ge", "Ge", "Ge", "Ge", "Ge", "Ge", "Ge", "Ge", "Ge", "Ge", "Ge", "Ge", "Ge", "Ge", "Ge", "Ge", "Ge", "Ge", "Ge", "Ge", "Ge", "Ge", "Ge", "Ge", "Ge", "Ge", "Ge", "Ge", "Ge", "Ge", "Ge", "Ge", "Ge", "Ge", "Ge", "Ge", "Ge", "Ge", "Ge", "Ge", "Ge", "Ge", "Ge", "Sc", "Ge", "Ge", "Sc", "Ge", "Ge", "Ge", "Sc", "Sc", "Ge", "Ir", "Ir", "Ir", "Sc", "Sc", "Sc", "Ir", "Ir", "Ir", "Sc", "Sc", "Sc", "Ir", "Ir", "Ir", "Sc", "Sc", "Sc", "Ir", "Ir", "Ir", "Sc", "Sc", "Sc", "Ir", "Ir", "Ir", "Sc", "Sc", "Sc", "Ir", "Ir", "Ir"], "cartesian_positions_angstrom": [[-2.263, 9.878, -15.952], [2.962, 6.127, -15.879], [0.353, 8.006, -15.864], [-1.144, 3.054, -15.138], [-3.807, 4.999, -15.088], [-6.518, 6.815, -15.067], [-1.216, 5.721, -14.53], [1.379, 3.863, -14.462], [-3.979, 7.658, -14.488], [1.276, 6.554, -13.786], [-1.41, 8.455, -13.779], [-3.839, 10.4, -13.789], [-2.719, 3.458, -12.832], [-5.386, 5.455, -12.739], [-0.432, 1.444, -12.668], [-2.637, 6.494, -12.445], [-6.022, 8.294, -12.193], [-0.022, 4.692, -12.207], [-3.559, 8.924, -11.409], [-0.866, 8.806, -11.287], [-2.121, 1.749, -10.343], [3.892, 5.688, -10.159], [-4.063, 5.419, -10.134], [-6.052, 7.016, -10.026], [0.141, 5.697, -9.974], [-1.995, 6.907, -9.898], [-4.053, 9.992, -8.072], [-2.012, 2.812, -8.089], [-6.016, 8.52, -8.029], [-0.003, 4.24, -8.017], [-4.046, 4.203, -7.997], [-2.073, 8.499, -8.006], [-2.007, 7.095, -6.02], [-6.02, 7.095, -6.02], [2.007, 7.095, -6.02], [-4.013, 5.676, -6.02], [-8.027, 5.676, -6.02], [0.0, 5.676, -6.02], [-4.013, 4.257, -4.013], [-4.013, 9.932, -4.013], [0.0, 4.257, -4.013], [-2.007, 8.514, -4.013], [-6.02, 8.514, -4.013], [-2.007, 2.838, -4.013], [-2.007, 7.095, -2.007], [-6.02, 7.095, -2.007], [2.007, 7.095, -2.007], [-4.013, 5.676, -2.007], [-8.027, 5.676, -2.007], [0.0, 5.676, -2.007], [-4.013, 4.257, 0.0], [-4.013, 9.932, 0.0], [0.0, 4.257, 0.0], [-2.007, 8.514, 0.0], [-6.02, 8.514, 0.0], [-2.007, 2.838, 0.0], [-2.007, 7.095, 2.007], [-6.02, 7.095, 2.007], [2.007, 7.095, 2.007], [-4.013, 5.676, 2.007], [-8.027, 5.676, 2.007], [0.0, 5.676, 2.007], [-4.013, 4.257, 4.013], [-4.013, 9.932, 4.013], [0.0, 4.257, 4.013], [-2.007, 8.514, 4.013], [-6.02, 8.514, 4.013], [-2.007, 2.838, 4.013], [-2.007, 7.095, 6.02], [-6.02, 7.095, 6.02], [2.007, 7.095, 6.02], [-4.013, 5.676, 6.02], [-8.027, 5.676, 6.02], [0.0, 5.676, 6.02], [-3.954, 9.876, 7.978], [-2.0, 2.852, 7.996], [-4.008, 4.288, 8.057], [-0.017, 4.296, 8.065], [1.994, 2.86, 8.054], [-1.947, 8.453, 8.087], [2.011, 7.01, 9.915], [-3.907, 11.09, 10.094], [-3.973, 5.754, 10.085], [-6.037, 7.101, 10.117], [-0.125, 5.731, 10.095], [-2.005, 7.331, 10.329], [1.845, 4.264, 11.254], [-4.714, 4.03, 11.798], [-2.468, 2.936, 11.803], [-0.138, 1.477, 12.15], [-0.614, 4.321, 12.57], [-5.488, 7.772, 12.723], [-3.193, 6.162, 12.847], [-3.113, 9.42, 13.303], [-0.32, 7.228, 13.425], [2.47, 5.521, 13.838], [-1.753, 2.413, 14.266], [-4.417, 4.344, 14.326], [-7.011, 6.224, 14.322], [0.89, 3.313, 14.838], [-1.82, 5.094, 15.027], [-4.456, 7.026, 15.143], [-1.928, 7.776, 15.666], [0.737, 5.899, 15.697], [-4.595, 9.703, 15.729], [-3.427, 2.852, 16.443], [-6.075, 4.738, 16.462], [-0.703, 1.011, 16.459], [-3.523, 5.515, 17.196], [-6.194, 7.453, 17.181], [-0.838, 3.638, 17.133], [-3.634, 8.196, 17.943], [1.694, 4.419, 17.897], [-0.979, 6.301, 17.909], [-1.102, 8.958, 18.654], [-3.78, 10.856, 18.648], [1.573, 7.064, 18.628], [-5.246, 5.934, 19.353], [0.102, 2.159, 19.351], [-2.569, 4.036, 19.354], [-2.688, 6.693, 20.065], [-5.384, 8.598, 20.082], [-0.03, 4.8, 20.056], [-2.826, 9.363, 20.831], [2.511, 5.564, 20.823], [-0.158, 7.455, 20.818], [-4.292, 4.455, 21.534], [-6.975, 6.354, 21.543], [-1.624, 2.534, 21.501]]}}, {"contact_face": "(100)", "contact_strains_percent": [2.0, -3.8], "area_angstrom2": 91.1, "formula": "Ge100Ir36Sc44", "electron_barrier_eV": 0.62, "hole_barrier_eV": 0.04, "interface_energy_J_per_m2": 0.59, "k_mesh": [4, 4, 1], "largest_force_eV_per_angstrom": 0.036, "relaxation_settled": true, "thickest_mixed_layer_angstrom": 0.7, "contact_atoms": 80, "contact_atoms_over_3.6_angstrom_from_the_semiconductors": 55, "structure_from_the_learned_potential": {"lattice_angstrom": [[8.027, 5.676, 0.0], [-8.027, 5.676, 0.0], [4.568, 1.327, 40.043]], "species": ["Sc", "Sc", "Sc", "Sc", "Sc", "Sc", "Sc", "Sc", "Sc", "Ir", "Ir", "Ir", "Ir", "Ir", "Ir", "Ir", "Ir", "Ir", "Ge", "Sc", "Sc", "Sc", "Sc", "Sc", "Sc", "Sc", "Sc", "Ge", "Ge", "Ge", "Ge", "Ge", "Ge", "Ge", "Ge", "Ge", "Ge", "Ge", "Ge", "Ge", "Ge", "Ge", "Ge", "Ge", "Ge", "Ge", "Ge", "Ge", "Ge", "Ge", "Ge", "Ge", "Ge", "Ge", "Ge", "Ge", "Ge", "Ge", "Ge", "Ge", "Ge", "Ge", "Ge", "Ge", "Ge", "Ge", "Ge", "Ge", "Ge", "Ge", "Ge", "Ge", "Ge", "Ge", "Ge", "Ge", "Ge", "Ge", "Ge", "Ge", "Ge", "Ge", "Ge", "Ge", "Ge", "Ge", "Ge", "Ge", "Ge", "Ge", "Ge", "Ge", "Ge", "Ge", "Ge", "Ge", "Ge", "Ge", "Ge", "Ge", "Ge", "Ge", "Ge", "Ge", "Ge", "Ge", "Ge", "Ge", "Ge", "Ge", "Ge", "Ge", "Ge", "Ge", "Ge", "Ge", "Ge", "Ge", "Ge", "Ge", "Ge", "Ge", "Ge", "Ge", "Ge", "Ge", "Sc", "Sc", "Sc", "Sc", "Sc", "Sc", "Sc", "Sc", "Sc", "Ir", "Ir", "Ir", "Ir", "Ir", "Ir", "Ir", "Ir", "Ir", "Sc", "Sc", "Sc", "Sc", "Sc", "Sc", "Sc", "Sc", "Sc", "Ir", "Ir", "Ir", "Ir", "Ir", "Ir", "Ir", "Ir", "Ir", "Sc", "Sc", "Sc", "Sc", "Sc", "Sc", "Sc", "Sc", "Sc", "Ir", "Ir", "Ir", "Ir", "Ir", "Ir", "Ir", "Ir", "Ir"], "cartesian_positions_angstrom": [[-3.496, 8.135, -15.916], [-5.288, 5.602, -15.834], [6.318, 4.994, -15.842], [0.049, 1.84, -15.81], [-2.584, 3.702, -15.788], [0.992, 8.755, -15.797], [-0.788, 6.233, -15.798], [3.612, 6.906, -15.79], [1.836, 4.391, -15.772], [2.283, 2.164, -14.263], [4.091, 4.66, -14.233], [-3.04, 5.946, -14.194], [-1.276, 8.496, -14.193], [0.498, 10.974, -14.183], [5.863, 7.106, -14.129], [1.386, 6.591, -14.066], [-0.307, 4.043, -14.05], [3.157, 9.139, -14.034], [-3.446, 8.098, -12.945], [-2.566, 3.649, -12.58], [3.599, 6.846, -12.531], [-5.252, 5.865, -12.532], [0.031, 1.645, -12.5], [-0.918, 6.356, -12.536], [0.853, 8.916, -12.498], [6.076, 4.827, -12.403], [2.31, 3.976, -12.281], [-0.232, 3.967, -11.339], [-4.84, 3.548, -11.201], [5.954, 7.193, -10.377], [0.077, 11.12, -10.316], [1.982, 1.559, -10.213], [3.984, 5.423, -10.188], [-1.972, 7.386, -10.148], [2.077, 7.132, -10.043], [-3.901, 5.721, -10.032], [-0.022, 5.829, -9.787], [-2.038, 2.731, -8.127], [0.026, 9.993, -8.089], [1.994, 2.796, -8.07], [3.989, 4.262, -8.04], [2.04, 8.538, -8.01], [-3.971, 4.276, -8.033], [-1.993, 8.567, -8.01], [-0.044, 4.189, -7.967], [2.007, 7.095, -6.02], [-2.007, 7.095, -6.02], [6.02, 7.095, -6.02], [-6.02, 7.095, -6.02], [-4.013, 5.676, -6.02], [0.0, 0.0, -6.02], [0.0, 5.676, -6.02], [4.013, 5.676, -6.02], [-4.013, 4.257, -4.013], [0.0, 9.932, -4.013], [0.0, 4.257, -4.013], [4.013, 4.257, -4.013], [-2.007, 8.514, -4.013], [2.007, 2.838, -4.013], [2.007, 8.514, -4.013], [-2.007, 2.838, -4.013], [-2.007, 7.095, -2.007], [-6.02, 7.095, -2.007], [2.007, 7.095, -2.007], [6.02, 7.095, -2.007], [-8.027, 5.676, -2.007], [4.013, 5.676, -2.007], [-4.013, 5.676, -2.007], [0.0, 5.676, -2.007], [0.0, 9.932, 0.0], [4.013, 4.257, 0.0], [-4.013, 4.257, 0.0], [0.0, 4.257, 0.0], [2.007, 2.838, 0.0], [-2.007, 2.838, 0.0], [-2.007, 8.514, 0.0], [2.007, 8.514, 0.0], [-6.02, 7.095, 2.007], [6.02, 7.095, 2.007], [-2.007, 7.095, 2.007], [2.007, 7.095, 2.007], [4.013, 5.676, 2.007], [0.0, 5.676, 2.007], [-8.027, 5.676, 2.007], [-4.013, 5.676, 2.007], [4.013, 4.257, 4.013], [0.0, 4.257, 4.013], [0.0, 9.932, 4.013], [-4.013, 4.257, 4.013], [-2.007, 2.838, 4.013], [2.007, 8.514, 4.013], [2.007, 2.838, 4.013], [-2.007, 8.514, 4.013], [6.02, 7.095, 6.02], [2.007, 7.095, 6.02], [-6.02, 7.095, 6.02], [-2.007, 7.095, 6.02], [0.0, 5.676, 6.02], [-4.013, 5.676, 6.02], [4.013, 5.676, 6.02], [0.0, 0.0, 6.02], [-0.003, 9.943, 8.015], [4.033, 4.238, 8.017], [1.993, 8.51, 8.022], [-0.006, 4.247, 8.035], [-2.018, 2.85, 8.029], [-4.035, 4.266, 8.05], [-2.0, 8.487, 8.044], [2.015, 2.835, 8.05], [1.997, 7.014, 9.977], [4.059, 5.681, 10.005], [0.046, 0.049, 10.0], [-1.986, 1.477, 10.07], [-2.057, 7.067, 10.066], [-0.04, 5.61, 10.088], [-4.061, 5.621, 10.116], [2.051, 1.519, 10.14], [-0.019, 9.744, 11.843], [2.002, 8.21, 12.08], [-2.088, 8.418, 12.131], [4.118, 4.656, 12.21], [-4.18, 4.314, 12.249], [-2.043, 2.639, 12.271], [-0.114, 4.5, 12.323], [2.19, 2.78, 12.358], [-7.377, 6.063, 13.164], [6.285, 5.677, 14.35], [-0.742, 6.993, 14.383], [3.771, 7.603, 14.382], [1.96, 5.074, 14.39], [-5.029, 6.274, 14.404], [0.115, 2.6, 14.459], [-2.438, 4.417, 14.473], [1.178, 9.409, 14.48], [-3.46, 8.83, 14.495], [-7.409, 5.997, 15.955], [-1.161, 9.159, 15.994], [-2.897, 6.615, 16.029], [1.53, 7.226, 16.032], [4.157, 5.402, 16.045], [2.381, 2.88, 16.045], [-2.084, 2.218, 16.056], [-4.685, 4.07, 16.058], [-0.257, 4.764, 16.068], [6.425, 5.677, 17.682], [-5.175, 6.316, 17.69], [-0.704, 6.959, 17.714], [1.072, 9.468, 17.705], [0.177, 2.525, 17.708], [1.963, 5.051, 17.726], [3.746, 7.569, 17.732], [-3.39, 8.843, 17.722], [-2.48, 4.417, 17.747], [2.41, 2.841, 19.342], [4.2, 5.364, 19.354], [-2.041, 2.207, 19.346], [-2.942, 6.635, 19.331], [-1.159, 9.159, 19.333], [-7.401, 6.0, 19.314], [-0.26, 4.74, 19.357], [1.518, 7.263, 19.354], [-4.726, 4.113, 19.342], [-3.39, 8.833, 20.975], [6.424, 5.682, 20.97], [0.182, 2.531, 20.969], [-0.71, 6.949, 20.973], [1.072, 9.468, 20.956], [-5.173, 6.312, 20.962], [1.97, 5.049, 20.98], [3.753, 7.574, 20.976], [-2.489, 4.422, 20.976], [2.396, 2.849, 22.597], [4.198, 5.369, 22.615], [-2.044, 2.215, 22.593], [-2.94, 6.627, 22.582], [-1.172, 9.162, 22.582], [-7.414, 6.015, 22.58], [-0.254, 4.738, 22.61], [1.536, 7.24, 22.597], [-4.706, 4.099, 22.588]]}, "structure_relaxed_in_r2scan": {"lattice_angstrom": [[8.027, 5.676, 0.0], [-8.027, 5.676, 0.0], [4.587, 1.319, 40.029]], "species": ["Sc", "Sc", "Sc", "Sc", "Sc", "Sc", "Sc", "Sc", "Sc", "Ir", "Ir", "Ir", "Ir", "Ir", "Ir", "Ir", "Ir", "Ir", "Ge", "Sc", "Sc", "Sc", "Sc", "Sc", "Sc", "Sc", "Sc", "Ge", "Ge", "Ge", "Ge", "Ge", "Ge", "Ge", "Ge", "Ge", "Ge", "Ge", "Ge", "Ge", "Ge", "Ge", "Ge", "Ge", "Ge", "Ge", "Ge", "Ge", "Ge", "Ge", "Ge", "Ge", "Ge", "Ge", "Ge", "Ge", "Ge", "Ge", "Ge", "Ge", "Ge", "Ge", "Ge", "Ge", "Ge", "Ge", "Ge", "Ge", "Ge", "Ge", "Ge", "Ge", "Ge", "Ge", "Ge", "Ge", "Ge", "Ge", "Ge", "Ge", "Ge", "Ge", "Ge", "Ge", "Ge", "Ge", "Ge", "Ge", "Ge", "Ge", "Ge", "Ge", "Ge", "Ge", "Ge", "Ge", "Ge", "Ge", "Ge", "Ge", "Ge", "Ge", "Ge", "Ge", "Ge", "Ge", "Ge", "Ge", "Ge", "Ge", "Ge", "Ge", "Ge", "Ge", "Ge", "Ge", "Ge", "Ge", "Ge", "Ge", "Ge", "Ge", "Ge", "Ge", "Ge", "Ge", "Sc", "Sc", "Sc", "Sc", "Sc", "Sc", "Sc", "Sc", "Sc", "Ir", "Ir", "Ir", "Ir", "Ir", "Ir", "Ir", "Ir", "Ir", "Sc", "Sc", "Sc", "Sc", "Sc", "Sc", "Sc", "Sc", "Sc", "Ir", "Ir", "Ir", "Ir", "Ir", "Ir", "Ir", "Ir", "Ir", "Sc", "Sc", "Sc", "Sc", "Sc", "Sc", "Sc", "Sc", "Sc", "Ir", "Ir", "Ir", "Ir", "Ir", "Ir", "Ir", "Ir", "Ir"], "cartesian_positions_angstrom": [[-3.519, 8.146, -15.902], [-5.302, 5.609, -15.83], [6.285, 5.006, -15.822], [0.028, 1.844, -15.797], [-2.613, 3.698, -15.782], [0.964, 8.774, -15.801], [-0.822, 6.246, -15.813], [3.586, 6.896, -15.779], [1.808, 4.386, -15.752], [2.282, 2.152, -14.263], [4.067, 4.656, -14.209], [-3.057, 5.936, -14.195], [-1.302, 8.517, -14.187], [0.492, 10.982, -14.181], [5.825, 7.13, -14.101], [1.336, 6.632, -14.091], [-0.382, 4.078, -14.081], [3.152, 9.131, -14.046], [-3.443, 8.061, -12.926], [-2.592, 3.657, -12.531], [3.541, 6.82, -12.534], [-5.247, 5.88, -12.518], [0.009, 1.65, -12.512], [-0.932, 6.374, -12.556], [0.793, 8.967, -12.498], [6.002, 4.774, -12.339], [2.405, 3.821, -12.179], [-0.2, 4.009, -11.372], [-4.917, 3.544, -11.203], [5.929, 7.177, -10.356], [0.066, 11.1, -10.304], [1.963, 1.556, -10.195], [3.988, 5.406, -10.162], [-1.978, 7.396, -10.147], [2.121, 7.13, -10.001], [-3.932, 5.721, -9.997], [-0.02, 5.86, -9.802], [-2.024, 2.736, -8.122], [0.029, 9.987, -8.072], [2.004, 2.801, -8.057], [4.008, 4.244, -8.013], [2.047, 8.554, -7.988], [-3.96, 4.269, -8.007], [-1.976, 8.558, -8.006], [-0.024, 4.189, -7.984], [2.007, 7.095, -6.02], [-2.007, 7.095, -6.02], [6.02, 7.095, -6.02], [-6.02, 7.095, -6.02], [-4.013, 5.676, -6.02], [0.0, 0.0, -6.02], [0.0, 5.676, -6.02], [4.013, 5.676, -6.02], [-4.013, 4.257, -4.013], [0.0, 9.932, -4.013], [0.0, 4.257, -4.013], [4.013, 4.257, -4.013], [-2.007, 8.514, -4.013], [2.007, 2.838, -4.013], [2.007, 8.514, -4.013], [-2.007, 2.838, -4.013], [-2.007, 7.095, -2.007], [-6.02, 7.095, -2.007], [2.007, 7.095, -2.007], [6.02, 7.095, -2.007], [-8.027, 5.676, -2.007], [4.013, 5.676, -2.007], [-4.013, 5.676, -2.007], [0.0, 5.676, -2.007], [0.0, 9.932, 0.0], [4.013, 4.257, 0.0], [-4.013, 4.257, 0.0], [0.0, 4.257, 0.0], [2.007, 2.838, 0.0], [-2.007, 2.838, 0.0], [-2.007, 8.514, 0.0], [2.007, 8.514, 0.0], [-6.02, 7.095, 2.007], [6.02, 7.095, 2.007], [-2.007, 7.095, 2.007], [2.007, 7.095, 2.007], [4.013, 5.676, 2.007], [0.0, 5.676, 2.007], [-8.027, 5.676, 2.007], [-4.013, 5.676, 2.007], [4.013, 4.257, 4.013], [0.0, 4.257, 4.013], [0.0, 9.932, 4.013], [-4.013, 4.257, 4.013], [-2.007, 2.838, 4.013], [2.007, 8.514, 4.013], [2.007, 2.838, 4.013], [-2.007, 8.514, 4.013], [6.02, 7.095, 6.02], [2.007, 7.095, 6.02], [-6.02, 7.095, 6.02], [-2.007, 7.095, 6.02], [0.0, 5.676, 6.02], [-4.013, 5.676, 6.02], [4.013, 5.676, 6.02], [0.0, 0.0, 6.02], [0.012, 9.936, 8.008], [4.039, 4.243, 8.015], [2.002, 8.501, 8.023], [0.001, 4.251, 8.021], [-2.004, 2.853, 8.024], [-4.028, 4.256, 8.035], [-1.992, 8.496, 8.034], [2.021, 2.847, 8.037], [1.997, 7.016, 9.984], [4.057, 5.689, 9.994], [0.054, 0.065, 9.981], [-1.987, 1.464, 10.055], [-2.045, 7.073, 10.044], [-0.037, 5.614, 10.064], [-4.041, 5.634, 10.071], [2.061, 1.519, 10.11], [-0.0, 9.745, 11.816], [2.064, 8.258, 12.063], [-2.059, 8.406, 12.119], [4.138, 4.653, 12.196], [-4.14, 4.373, 12.218], [-2.036, 2.612, 12.263], [-0.109, 4.492, 12.29], [2.184, 2.789, 12.328], [-7.383, 6.049, 13.147], [6.264, 5.701, 14.339], [-0.76, 6.978, 14.389], [3.75, 7.616, 14.385], [1.952, 5.077, 14.379], [-5.032, 6.249, 14.398], [0.12, 2.59, 14.465], [-2.449, 4.419, 14.469], [1.155, 9.396, 14.473], [-3.444, 8.822, 14.486], [-7.431, 5.99, 15.968], [-1.175, 9.15, 15.998], [-2.915, 6.608, 16.037], [1.512, 7.218, 16.03], [4.146, 5.396, 16.039], [2.373, 2.873, 16.034], [-2.078, 2.209, 16.056], [-4.7, 4.071, 16.054], [-0.264, 4.751, 16.071], [6.412, 5.672, 17.683], [-5.187, 6.311, 17.688], [-0.714, 6.952, 17.716], [1.061, 9.462, 17.702], [0.17, 2.524, 17.716], [1.956, 5.049, 17.724], [3.735, 7.568, 17.728], [-3.4, 8.837, 17.719], [-2.489, 4.414, 17.741], [2.402, 2.836, 19.331], [4.19, 5.359, 19.343], [-2.052, 2.205, 19.336], [-2.95, 6.629, 19.324], [-1.171, 9.154, 19.326], [-7.41, 5.998, 19.31], [-0.266, 4.738, 19.348], [1.512, 7.256, 19.342], [-4.732, 4.108, 19.331], [-3.395, 8.832, 20.973], [6.416, 5.679, 20.969], [0.172, 2.527, 20.969], [-0.717, 6.948, 20.97], [1.064, 9.466, 20.947], [-5.181, 6.31, 20.957], [1.962, 5.047, 20.979], [3.744, 7.573, 20.972], [-2.498, 4.42, 20.972], [2.391, 2.842, 22.597], [4.191, 5.361, 22.615], [-2.048, 2.21, 22.595], [-2.952, 6.627, 22.585], [-1.178, 9.158, 22.584], [-7.419, 6.01, 22.579], [-0.263, 4.727, 22.606], [1.525, 7.238, 22.593], [-4.717, 4.104, 22.584]]}}, {"contact_face": "(111)", "contact_strains_percent": [2.0, -0.0], "area_angstrom2": 91.1, "formula": "Ge101Ir28Sc36", "electron_barrier_eV": 0.31, "hole_barrier_eV": 0.34, "interface_energy_J_per_m2": 0.8, "rough_electron_barriers_at_the_semiconductors_upper_and_lower_faces_from_the_field_in_its_middle_eV": [0.14, 0.49], "depth_of_the_deepest_atom_whose_bonding_differs_from_the_bulks_angstrom": 4.0, "k_mesh": [4, 2, 1], "largest_force_eV_per_angstrom": 0.107, "relaxation_settled": true, "thickest_mixed_layer_angstrom": 2.9, "contact_atoms": 64, "contact_atoms_over_3.6_angstrom_from_the_semiconductors": 31, "structure_from_the_learned_potential": {"lattice_angstrom": [[-8.027, 0.0, 0.0], [-4.013, -11.351, 0.0], [4.717, 2.859, 37.164]], "species": ["Ir", "Ir", "Ir", "Ir", "Ir", "Sc", "Sc", "Sc", "Sc", "Sc", "Ir", "Ir", "Ge", "Ir", "Ge", "Sc", "Sc", "Ge", "Sc", "Sc", "Ge", "Ge", "Ge", "Ge", "Sc", "Ge", "Ge", "Ge", "Ge", "Ge", "Ge", "Ge", "Ge", "Ge", "Ge", "Ge", "Ge", "Ge", "Ge", "Ge", "Ge", "Ge", "Ge", "Ge", "Ge", "Ge", "Ge", "Ge", "Ge", "Ge", "Ge", "Ge", "Ge", "Ge", "Ge", "Ge", "Ge", "Ge", "Ge", "Ge", "Ge", "Ge", "Ge", "Ge", "Ge", "Ge", "Ge", "Ge", "Ge", "Ge", "Ge", "Ge", "Ge", "Ge", "Ge", "Ge", "Ge", "Ge", "Ge", "Ge", "Ge", "Ge", "Ge", "Ge", "Ge", "Ge", "Ge", "Ge", "Ge", "Ge", "Ge", "Ge", "Ge", "Ge", "Ge", "Ge", "Ge", "Ge", "Ge", "Ge", "Ge", "Ge", "Ge", "Ge", "Ge", "Sc", "Ge", "Ge", "Ge", "Ge", "Ge", "Ge", "Ge", "Ge", "Ge", "Ge", "Ge", "Ge", "Ge", "Ge", "Sc", "Sc", "Sc", "Sc", "Sc", "Ir", "Ir", "Ir", "Ir", "Ir", "Sc", "Sc", "Sc", "Sc", "Sc", "Ir", "Ir", "Ir", "Ir", "Ir", "Sc", "Sc", "Sc", "Sc", "Sc", "Ir", "Ir", "Ir", "Ir", "Ir", "Sc", "Sc", "Sc", "Sc", "Sc", "Ir", "Ir", "Ir", "Ir", "Ir", "Sc", "Sc", "Sc", "Sc", "Sc"], "cartesian_positions_angstrom": [[-7.916, 0.318, -15.643], [-3.849, -6.531, -15.735], [-7.871, -4.278, -15.664], [-7.88, -8.88, -15.638], [-3.825, -1.956, -15.692], [-5.207, -8.779, -14.775], [-5.195, -4.166, -14.869], [-5.27, 0.182, -14.926], [-1.169, -2.025, -14.726], [-9.203, -6.589, -14.627], [-6.587, -1.927, -13.936], [-2.468, -4.285, -13.935], [-2.675, 0.202, -13.994], [-6.375, -6.535, -13.908], [-10.444, -8.953, -13.891], [-4.002, -10.939, -12.793], [-7.688, -4.368, -12.896], [-4.076, -5.942, -13.124], [-8.087, -9.625, -12.296], [-4.199, -1.91, -12.733], [-5.436, -8.268, -11.983], [-1.768, -2.803, -11.942], [-7.888, -7.013, -11.942], [-7.271, -2.03, -11.589], [-10.696, -7.587, -11.491], [-4.096, -0.264, -10.288], [-6.062, -10.057, -10.156], [-9.997, -9.909, -10.11], [-7.929, -0.098, -9.988], [-4.122, -5.609, -10.186], [-6.084, -4.017, -10.132], [-2.052, -4.246, -9.977], [-7.994, -5.589, -9.928], [-10.047, -8.51, -8.059], [-5.989, -8.596, -8.102], [-4.013, -1.364, -8.073], [-4.04, -7.047, -8.106], [-7.986, -7.139, -8.021], [-8.022, -1.454, -7.97], [-2.031, -2.817, -7.995], [-5.993, -2.82, -7.999], [-10.033, -9.932, -6.02], [-6.02, -9.932, -6.02], [-6.02, -4.257, -6.02], [-2.007, -4.257, -6.02], [-8.027, -5.676, -6.02], [-4.013, -5.676, -6.02], [-8.027, -11.351, -6.02], [-4.013, -11.351, -6.02], [-8.027, -7.095, -4.013], [-4.013, -7.095, -4.013], [-4.013, -1.419, -4.013], [-8.027, -1.419, -4.013], [-6.02, -2.838, -4.013], [-2.007, -2.838, -4.013], [-6.02, -8.514, -4.013], [-10.033, -8.514, -4.013], [-6.02, -4.257, -2.007], [-2.007, -4.257, -2.007], [-6.02, -9.932, -2.007], [-10.033, -9.932, -2.007], [-8.027, -11.351, -2.007], [-4.013, -11.351, -2.007], [-4.013, -5.676, -2.007], [-8.027, -5.676, -2.007], [-4.013, -1.419, 0.0], [-8.027, -1.419, 0.0], [-4.013, -7.095, 0.0], [-8.027, -7.095, 0.0], [-6.02, -8.514, 0.0], [-10.033, -8.514, 0.0], [-2.007, -2.838, 0.0], [-6.02, -2.838, 0.0], [-6.02, -9.932, 2.007], [-10.033, -9.932, 2.007], [-2.007, -4.257, 2.007], [-6.02, -4.257, 2.007], [-4.013, -5.676, 2.007], [-8.027, -5.676, 2.007], [-4.013, -11.351, 2.007], [-8.027, -11.351, 2.007], [-4.013, -7.095, 4.013], [-8.027, -7.095, 4.013], [-8.027, -1.419, 4.013], [-4.013, -1.419, 4.013], [-2.007, -2.838, 4.013], [-6.02, -2.838, 4.013], [-10.033, -8.514, 4.013], [-6.02, -8.514, 4.013], [-2.007, -4.257, 6.02], [-6.02, -4.257, 6.02], [-10.033, -9.932, 6.02], [-6.02, -9.932, 6.02], [-4.013, -11.351, 6.02], [-8.027, -11.351, 6.02], [-8.027, -5.676, 6.02], [-4.013, -5.676, 6.02], [-7.975, -7.082, 7.987], [-4.019, -7.136, 7.989], [-4.008, -1.507, 8.048], [-2.012, -2.886, 8.023], [-6.066, -2.878, 8.068], [-8.083, -1.389, 8.077], [-6.029, -8.563, 8.098], [-9.997, -8.458, 8.121], [-9.687, -10.942, 9.247], [-7.981, -5.6, 9.922], [-2.04, -4.326, 10.013], [-5.894, -4.31, 10.07], [-4.023, -5.879, 10.089], [-4.165, -11.246, 10.086], [-6.042, -9.565, 10.413], [-3.53, -1.179, 10.544], [-10.086, -8.595, 10.831], [-8.376, -10.39, 11.658], [-4.426, -7.991, 11.653], [-8.712, -6.822, 11.855], [-5.2, -2.618, 11.8], [-7.636, -1.588, 11.839], [-1.582, -3.239, 12.224], [-7.092, -4.064, 13.048], [-11.222, -10.391, 13.03], [-3.2, -5.769, 13.03], [-6.923, -8.378, 13.129], [-3.112, -1.213, 13.235], [-4.473, -3.656, 14.042], [-8.497, -10.447, 14.107], [-4.392, -8.17, 14.1], [-8.475, -5.956, 14.13], [-0.54, -1.353, 14.132], [-5.87, -1.416, 14.867], [-9.788, -8.18, 14.899], [-1.801, -3.662, 15.009], [-5.759, -10.457, 15.058], [-5.77, -5.968, 15.019], [-11.126, -10.459, 15.849], [-7.154, -3.685, 15.864], [-3.12, -5.917, 15.871], [-7.139, -8.198, 15.902], [-3.147, -1.39, 15.929], [-0.449, -1.405, 16.844], [-8.492, -10.481, 16.843], [-4.44, -8.196, 16.85], [-8.484, -5.926, 16.86], [-4.486, -3.661, 16.829], [-5.811, -10.47, 17.754], [-9.814, -8.194, 17.703], [-5.806, -5.935, 17.754], [-1.813, -3.662, 17.779], [-5.816, -1.401, 17.708], [-7.158, -3.656, 18.678], [-3.16, -1.413, 18.689], [-11.161, -10.493, 18.659], [-7.151, -8.203, 18.675], [-3.14, -5.918, 18.699], [-0.485, -1.386, 19.583], [-8.504, -10.485, 19.619], [-4.47, -8.208, 19.558], [-8.477, -5.928, 19.63], [-4.499, -3.674, 19.659], [-5.816, -5.926, 20.489], [-1.843, -3.689, 20.553], [-5.81, -1.404, 20.53], [-5.859, -10.488, 20.467], [-9.821, -8.205, 20.423]]}, "structure_relaxed_in_r2scan": {"lattice_angstrom": [[-8.027, 0.0, 0.0], [-4.013, -11.351, 0.0], [4.694, 2.852, 37.171]], "species": ["Ir", "Ir", "Ir", "Ir", "Ir", "Sc", "Sc", "Sc", "Sc", "Sc", "Ir", "Ir", "Ge", "Ir", "Ge", "Sc", "Sc", "Ge", "Sc", "Sc", "Ge", "Ge", "Ge", "Ge", "Sc", "Ge", "Ge", "Ge", "Ge", "Ge", "Ge", "Ge", "Ge", "Ge", "Ge", "Ge", "Ge", "Ge", "Ge", "Ge", "Ge", "Ge", "Ge", "Ge", "Ge", "Ge", "Ge", "Ge", "Ge", "Ge", "Ge", "Ge", "Ge", "Ge", "Ge", "Ge", "Ge", "Ge", "Ge", "Ge", "Ge", "Ge", "Ge", "Ge", "Ge", "Ge", "Ge", "Ge", "Ge", "Ge", "Ge", "Ge", "Ge", "Ge", "Ge", "Ge", "Ge", "Ge", "Ge", "Ge", "Ge", "Ge", "Ge", "Ge", "Ge", "Ge", "Ge", "Ge", "Ge", "Ge", "Ge", "Ge", "Ge", "Ge", "Ge", "Ge", "Ge", "Ge", "Ge", "Ge", "Ge", "Ge", "Ge", "Ge", "Ge", "Sc", "Ge", "Ge", "Ge", "Ge", "Ge", "Ge", "Ge", "Ge", "Ge", "Ge", "Ge", "Ge", "Ge", "Ge", "Sc", "Sc", "Sc", "Sc", "Sc", "Ir", "Ir", "Ir", "Ir", "Ir", "Sc", "Sc", "Sc", "Sc", "Sc", "Ir", "Ir", "Ir", "Ir", "Ir", "Sc", "Sc", "Sc", "Sc", "Sc", "Ir", "Ir", "Ir", "Ir", "Ir", "Sc", "Sc", "Sc", "Sc", "Sc", "Ir", "Ir", "Ir", "Ir", "Ir", "Sc", "Sc", "Sc", "Sc", "Sc"], "cartesian_positions_angstrom": [[-7.877, 0.32, -15.693], [-3.833, -6.534, -15.758], [-7.848, -4.267, -15.675], [-7.872, -8.859, -15.684], [-3.817, -1.94, -15.69], [-5.205, -8.785, -14.824], [-5.162, -4.175, -14.838], [-5.262, 0.203, -14.937], [-1.151, -2.017, -14.73], [-9.191, -6.576, -14.668], [-6.561, -1.919, -13.944], [-2.412, -4.314, -13.92], [-2.684, 0.211, -13.964], [-6.333, -6.545, -13.902], [-10.415, -8.917, -13.911], [-3.925, -10.888, -12.824], [-7.67, -4.376, -12.917], [-4.026, -5.983, -13.12], [-8.176, -9.628, -12.29], [-4.205, -1.867, -12.729], [-5.402, -8.423, -12.062], [-1.799, -2.854, -11.91], [-7.925, -7.021, -11.997], [-7.357, -2.03, -11.628], [-10.726, -7.55, -11.426], [-4.054, -0.277, -10.263], [-6.052, -10.04, -10.147], [-9.979, -9.953, -10.115], [-7.93, -0.113, -9.985], [-4.161, -5.611, -10.178], [-6.128, -4.032, -10.129], [-2.088, -4.28, -9.95], [-8.03, -5.623, -9.949], [-10.066, -8.525, -8.073], [-5.991, -8.588, -8.092], [-4.021, -1.387, -8.051], [-4.059, -7.04, -8.095], [-8.004, -7.148, -8.019], [-8.039, -1.46, -7.957], [-2.035, -2.829, -7.994], [-6.018, -2.825, -8.003], [-10.033, -9.932, -6.02], [-6.02, -9.932, -6.02], [-6.02, -4.257, -6.02], [-2.007, -4.257, -6.02], [-8.027, -5.676, -6.02], [-4.013, -5.676, -6.02], [-8.027, -11.351, -6.02], [-4.013, -11.351, -6.02], [-8.027, -7.095, -4.013], [-4.013, -7.095, -4.013], [-4.013, -1.419, -4.013], [-8.027, -1.419, -4.013], [-6.02, -2.838, -4.013], [-2.007, -2.838, -4.013], [-6.02, -8.514, -4.013], [-10.033, -8.514, -4.013], [-6.02, -4.257, -2.007], [-2.007, -4.257, -2.007], [-6.02, -9.932, -2.007], [-10.033, -9.932, -2.007], [-8.027, -11.351, -2.007], [-4.013, -11.351, -2.007], [-4.013, -5.676, -2.007], [-8.027, -5.676, -2.007], [-4.013, -1.419, 0.0], [-8.027, -1.419, 0.0], [-4.013, -7.095, 0.0], [-8.027, -7.095, 0.0], [-6.02, -8.514, 0.0], [-10.033, -8.514, 0.0], [-2.007, -2.838, 0.0], [-6.02, -2.838, 0.0], [-6.02, -9.932, 2.007], [-10.033, -9.932, 2.007], [-2.007, -4.257, 2.007], [-6.02, -4.257, 2.007], [-4.013, -5.676, 2.007], [-8.027, -5.676, 2.007], [-4.013, -11.351, 2.007], [-8.027, -11.351, 2.007], [-4.013, -7.095, 4.013], [-8.027, -7.095, 4.013], [-8.027, -1.419, 4.013], [-4.013, -1.419, 4.013], [-2.007, -2.838, 4.013], [-6.02, -2.838, 4.013], [-10.033, -8.514, 4.013], [-6.02, -8.514, 4.013], [-2.007, -4.257, 6.02], [-6.02, -4.257, 6.02], [-10.033, -9.932, 6.02], [-6.02, -9.932, 6.02], [-4.013, -11.351, 6.02], [-8.027, -11.351, 6.02], [-8.027, -5.676, 6.02], [-4.013, -5.676, 6.02], [-7.969, -7.083, 7.991], [-4.026, -7.122, 7.989], [-4.019, -1.506, 8.046], [-2.029, -2.887, 8.022], [-6.072, -2.884, 8.063], [-8.091, -1.389, 8.09], [-6.021, -8.571, 8.086], [-10.006, -8.444, 8.075], [-9.633, -10.891, 9.26], [-7.999, -5.62, 9.948], [-2.023, -4.334, 10.003], [-5.903, -4.308, 10.075], [-4.009, -5.88, 10.095], [-4.12, -11.254, 10.105], [-5.992, -9.553, 10.411], [-3.556, -1.214, 10.563], [-10.058, -8.653, 10.81], [-8.258, -10.419, 11.66], [-4.37, -7.988, 11.663], [-8.661, -6.911, 11.876], [-5.244, -2.617, 11.812], [-7.674, -1.627, 11.83], [-1.575, -3.24, 12.206], [-7.097, -4.058, 13.078], [-11.208, -10.409, 13.049], [-3.135, -5.729, 13.042], [-6.888, -8.39, 13.128], [-3.133, -1.261, 13.256], [-4.49, -3.671, 14.059], [-8.523, -10.449, 14.094], [-4.35, -8.182, 14.093], [-8.465, -5.929, 14.152], [-0.574, -1.334, 14.13], [-5.875, -1.416, 14.905], [-9.775, -8.171, 14.908], [-1.798, -3.65, 15.021], [-5.763, -10.454, 15.053], [-5.772, -5.977, 15.01], [-11.125, -10.453, 15.854], [-7.144, -3.708, 15.884], [-3.136, -5.915, 15.861], [-7.134, -8.205, 15.9], [-3.144, -1.376, 15.936], [-0.454, -1.404, 16.843], [-8.488, -10.476, 16.847], [-4.439, -8.195, 16.858], [-8.49, -5.93, 16.867], [-4.486, -3.663, 16.831], [-5.803, -10.473, 17.752], [-9.822, -8.199, 17.719], [-5.811, -5.942, 17.755], [-1.808, -3.663, 17.773], [-5.812, -1.396, 17.721], [-7.16, -3.652, 18.676], [-3.152, -1.412, 18.687], [-11.16, -10.494, 18.669], [-7.146, -8.206, 18.666], [-3.148, -5.919, 18.683], [-0.468, -1.382, 19.61], [-8.499, -10.479, 19.635], [-4.48, -8.224, 19.565], [-8.506, -5.932, 19.619], [-4.489, -3.674, 19.65], [-5.836, -5.925, 20.463], [-1.836, -3.663, 20.546], [-5.802, -1.399, 20.541], [-5.851, -10.503, 20.468], [-9.831, -8.216, 20.431]]}}], "notes_on_the_results": {"notes": ["at electron barriers under 0.28 eV the Fermi level is inside r²SCAN's own conduction band, whose electrons may hold the barrier up", "in 3 of its 4 cells the two crystals have mixed, so the interface isn't abrupt: the barrier there is that of the mixed layer found, and not of the contact's own crystal and face, and the interface energy includes the heat of that reaction, as far as this thin cell and short search let it go", "the search could add or remove atoms at the chemical potentials given, as if from a reservoir, and the interface energy includes what that gained; had the two crystals been their only source, with pure elements left over, the same cells would give 1.46 J/m², or less if those elements reacted in turn"]}, "run_times": ["structure search with the learned potential PET-MAD, 5 runs (85 to 183 atoms): 413 to 1,095 s each on 16 vCPUs (AMD EPYC).", "r²SCAN relaxation in our DFT code, 3 runs (85 to 165 atoms): 72 to 222 s each on 16 vCPUs (AMD EPYC, Intel Xeon).", "r²SCAN single point in our DFT code (85 atoms): 415 s on 16 vCPUs (AMD EPYC).", "r²SCAN single point in our DFT code (129 atoms): 299 s on 16 vCPUs (Intel Xeon).", "r²SCAN relaxation in our DFT code (180 atoms): 423 s on 60 vCPUs (AMD EPYC).", "r²SCAN single point in our DFT code, 2 runs (165 to 180 atoms): 129 to 301 s each on 60 vCPUs (AMD EPYC)."]}